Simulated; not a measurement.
{"formula": "Ce3YN4", "space_group": "Cmmm", "property": "Bader charges", "method": {"name": "r²SCAN, with Bader's analysis of the density", "program": "our DFT code", "known_error": "In our tests on over 100 crystals, our DFT code's and VASP's mean charges of an element differed by 0.01 e in the median, and by about 0.3 e at most, in perchlorates, where our DFT code's match a calculation with all the electrons."}, "notes": ["A Bader charge is not an oxidation state: in a salt it's usually smaller, and in an alloy it also counts how the atoms share the space.", "Our own script averages the atoms' charges, and gives any maximum of the density on a bond between two like atoms of a non-metal or metalloid to those atoms.", "Electrons between the atoms, as in an electride, count as an atom's unless the density has a maximum there.", "The remaining notes are on the crystal's structure and ground state.", "r²SCAN leaves the 4f electron of trivalent Ce at the Fermi level, which can make an insulator a metal. A partly filled 4f shell has several states in r²SCAN, and a calculation can end in one that is up to 0.1 eV per atom above the lowest.", "r²SCAN can give a metal moments that are too large, or that the real one lacks, and can choose the wrong order."], "caution": "The crystal's structure or ground state is in some doubt; see the notes after the results.", "values": {"mean_charges_e": {"Ce": 1.77, "Y": 1.91, "N": -1.81}, "mean_basin_volumes_Å3": {"Ce": 17.9, "Y": 13.7, "N": 15.0}}, "structure": {"cell": {"a": 7.127, "b": 10.064, "c": 3.557}, "sites": [["Ce", "2a", 0, 0, 0], ["Ce", "4f", 0.25, 0.25, 0.5], ["Y", "2b", 0.5, 0, 0], ["N", "4h", 0.2537, 0, 0.5], ["N", "4i", 0, 0.2531, 0]], "relaxed_in": "r²SCAN", "starting_structure": "a calculated one from the Alexandria database"}, "ground_state": {"method": "r²SCAN", "program": "our DFT code", "energy_above_hull_meV_per_atom": 16, "magnetic_order": "ferromagnetic", "kind_of_order_is_decided_in_this_method": false}, "notes_on_the_results": {"notes": ["The remaining notes are on the crystal's structure and ground state.", "The magnetic order is undecided, since the lowest states are too close to rank with confidence."]}, "run_times": {"this_property": ["Our DFT code, r²SCAN single point with Bader charges (8 atoms, 704 k-points, spin-polarised): 35 s on 16 vCPUs (AMD EPYC)."]}}